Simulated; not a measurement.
{"formula": "Ba2In6Sn3", "space_group": "P-62m", "property": "orbital make-up of the electronic states", "method": {"name": "r²SCAN, with Löwdin's projections of the states", "program": "our DFT code", "known_error": "In our tests on 61 crystals, our DFT code and VASP agreed within 0.05 eV on a centre and 1 point on a share nine times in ten, but another choice of orbitals often changes a share by 10 to 60% of itself, and typically moves a centre by 0.1 eV, or by 0.3 for an early metal's d and 0.7 for a metal's p."}, "notes": ["Our DFT code projects the states on free atoms' orbitals, made orthogonal by Löwdin's method, and our own script averages over energy, so counts and shares are approximate.", "A shell's centre is the mean energy of the middle 80% of its filled states, over all its element's atoms, and its marks are the means around their 10% and 90% points. Its count includes its share of the bonds, so a formally empty shell has one too.", "Energies are from the Fermi level, and states are counted down to −17 eV. A shell may have gaps between its marks, so its centre is a mean and needn't be a level. Weight in a distant band can pull a mark far out, and the centre too.", "Densities of states are of both spins, and are converged to about 5%, except beside narrow peaks and in dips. Those at the Fermi level are averaged over about 0.1 eV, so beside a steep edge they take in its tail.", "The rest of the states lies in shells that aren't named, such as most elements' outer s, or in no orbital, as between the atoms. Most metals' empty p shells aren't projected on, so their neighbours' counts and shares take in part of that weight.", "The empty d shell of Ba is projected on for the shares, and not for the counts.", "The d shell of Ba is wide enough to take in part of the neighbours' states, so its weight at the Fermi level can be too high.", "These states are calculated without spin–orbit coupling, which would split Ba 5p, In 5p and Sn 5p.", "The remaining notes are on the crystal's structure and ground state.", "r²SCAN puts grey tin, the reference for Sn, about 0.1 eV per atom too far below white tin, the metal (against the real difference in Mehl et al., arXiv:2010.07168). So a metal's formation energy can be about 0.1 eV too high for each Sn atom, as our fit to measured intermetallics also finds, with a wide scatter. That changes its energy above the hull only where elemental Sn is a competing phase."], "structure": {"cell": {"a": 9.262, "c": 4.682}, "sites": [["Ba", "2c", "1/3", "2/3", 0], ["In", "3f", 0.1891, 0, 0], ["In", "3g", 0.7119, 0, 0.5], ["Sn", "3g", 0.3899, 0, 0.5]], "relaxed_in": "r²SCAN", "starting_structure": "a calculated one from the Alexandria database"}, "values": {"filled_shells": {"Ba 5p": {"electrons_per_atom": 6.0, "centre_eV": -14.35, "lower_mark_eV": -14.4, "upper_mark_eV": -14.2}, "In 5s": {"electrons_per_atom": 1.3, "centre_eV": -5.23, "lower_mark_eV": -8.9, "upper_mark_eV": -1.0}, "In 5p": {"electrons_per_atom": 1.9, "centre_eV": -3.5, "lower_mark_eV": -8.3, "upper_mark_eV": -0.7}, "Sn 5s": {"electrons_per_atom": 1.5, "centre_eV": -7.18, "lower_mark_eV": -9.1, "upper_mark_eV": -2.5}, "Sn 5p": {"electrons_per_atom": 3.0, "centre_eV": -2.57, "lower_mark_eV": -6.3, "upper_mark_eV": -0.5}}, "states_at_the_fermi_level_per_eV_per_atom": 0.47, "mean_states_per_eV_per_atom_in_ranges_from_the_fermi_level": {"−1.5 to 0 eV": 0.42, "−0.3 to 0 eV": 0.44, "0 to 0.3 eV": 0.57, "0 to 1.5 eV": 0.57}, "shares_at_the_fermi_level_percent": {"In 5p": 29, "Sn 5p": 25, "In 5s": 20, "Ba 5d": 16, "Sn 5s": 4, "the rest": 5}, "states_at_the_fermi_level_per_eV_per_atom_of_its_element": {"Ba 5d": 0.42, "In 5s": 0.17, "In 5p": 0.25, "Sn 5s": 0.076, "Sn 5p": 0.43}}, "ground_state": {"method": "r²SCAN", "program": "our DFT code", "energy_above_hull_meV_per_atom": 114, "magnetic_order": "none"}, "notes_on_the_results": {"notes": ["Within 1.5 eV of the Fermi level the density of states, per eV and atom and averaged over about 0.1 eV, is highest (0.67) at +0.90 eV. Within 1.5 eV of the Fermi level it is lowest (0.29) at −0.95 eV."]}, "run_times": {"this_property": ["Our DFT code, r²SCAN single point with density of states, 2 runs (11 atoms, 200 k-points, 896-point k-mesh for the density of states): 30 to 62 s each on 16 vCPUs.", "Of these, the runs added for the analysis of the shells (methods run: r²SCAN) used 8.0 vCPU-minutes.", "Of these, the runs added for the analysis of the Fermi level (methods run: r²SCAN) used 17 vCPU-minutes.", "A calculation may also rest on runs that weren't added for it."]}}